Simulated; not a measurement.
{"formula": "YPtSb", "space_group": "F-43m", "property": "an insulator's gap by GW with its levels iterated, and r²SCAN's screening held", "method": {"name": "evGW₀, starting from the crystal as relaxed in r²SCAN", "program": "VASP 6.6.1; our DFT code", "as_run": ["evGW₀, by VASP on top of our DFT code's G₀W₀, on the structure that r²SCAN relaxed in our DFT code, without spin–orbit coupling or phonons. The levels in G are iterated, while the orbitals and the screening stay r²SCAN's."], "by_quantity": ["band gap, least direct gap: evGW₀"], "in_general": "The quasiparticle levels are put back into the Green's function until they reproduce themselves, while the orbitals and the screening stay r²SCAN's. That suits s and p semiconductors, and fails where r²SCAN's bands are poor. Spin–orbit coupling and phonons are left out. On nine simple solids it missed measured gaps, with phonons' effect removed, by 0.1 eV on average and 0.4 at worst. Our DFT code calculates the first step and VASP the further cycles. Our own scripts extrapolate the first step in plane waves and k-points, add the cycles' change, and interpolate onto denser bands."}, "notes": ["evGW₀, by VASP on top of our DFT code's G₀W₀, on the structure that r²SCAN relaxed in our DFT code, without spin–orbit coupling or phonons. The levels in G are iterated, while the orbitals and the screening stay r²SCAN's."], "values": {"band_gap_by_evGW₀_in_eV": 0.65, "least_direct_gap_by_evGW₀_in_eV": 0.65}, "structure": {"cell": {"a": 6.585}, "sites": [["Y", "4a", 0, 0, 0], ["Pt", "4c", 0.25, 0.25, 0.25], ["Sb", "4b", 0.5, 0.5, 0.5]], "relaxed_in": "r²SCAN", "starting_structure": "a measured one from the Crystallography Open Database"}, "notes_on_the_results": {"notes": ["Band gap by evGW₀: 0.65 eV, direct, at Γ.", "Between the two edge states r²SCAN gives a gap of 0.46 eV, one step of GW from it gives 0.61 and evGW₀ gives 0.65.", "One step keeps only the share Z of the correction, 0.77 at the top and 0.77 at the bottom, and iterating the levels restores part of the rest.", "Convergence: the first step is our DFT code's, extrapolated in its k-mesh and basis, with a remainder that is fitted to higher cutoffs in small cells. What the cycles add to it is VASP's, on 27 k-points with the screening cut off at 100 eV. The numerical error is about ±0.08 eV, its largest part from the first step's extrapolations.", "Spin–orbit coupling narrows r²SCAN's gap by 0.20 eV, which isn't included."], "on_the_method": {"caveats": ["The numerical error is about ±0.08 eV, its largest part from the first step's extrapolations."], "uncertainty_of_the_calculation": {"band gap": "0.08 eV"}}}, "run_times": {"this_calculation": ["Our DFT code, G₀W₀@r²SCAN quasiparticle energies with their ground state, 6 runs (3 atoms): from 5 s (2×2×2 k-mesh, 184 bands, 100 eV screening cutoff) to 25 s (2×2×2 k-mesh, 1,322 bands, 400 eV screening cutoff) on 4 vCPUs (Intel Xeon), summing to 82 s.", "Our DFT code, r²SCAN single point with band energies, 2 runs (3 atoms): 4 s (7×7×7 k-mesh, bands at 13 k-points) and 4 s (6×6×6 k-mesh, bands at 7 k-points) on 4 vCPUs (Intel Xeon).", "Our DFT code, r²SCAN+SOC single point with band energies, 2 runs (3 atoms, 6×6×6 k-mesh): 7 s (bands at 7 k-points) and 9 s (with a search for the band edges over many further k-points) on 4 vCPUs (Intel Xeon)."]}}